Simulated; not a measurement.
{"formula": "Rb2LiVO4", "space_group": "Cmc2_1", "property": "dielectric response", "method": {"name": "r²SCAN perturbation theory, at 0 K", "program": "dft", "known_error": "In our tests against measurements, in r²SCAN, electronic permittivities under 5, in transition metals' compounds, were typically 10% off (4 crystals), and static ones under 20 were 4% off (85, mostly measured at room temperature)."}, "notes": ["The indices and the reflectance, at normal incidence, hold well below the gap and above the vibrations, and the polarisability is by Clausius and Mossotti's relation. A single permittivity is a mean over directions, and the single index and the reflectance follow from the mean electronic permittivity. The principal indices are listed lowest first, and the birefringence is their spread.", "Tensors have x along a and y in the plane of a and b, and a Born tensor is that of the atom at its site's listed position, with a row for each direction of the field. An element's sites are numbered in the structure's order.", "The listed frequencies are harmonic, at Γ and transverse, with each degenerate set given once. Stability away from Γ wasn't calculated.", "The static permittivity is for a cell that keeps its shape, so it leaves out any part from a piezoelectric strain.", "The remaining notes are on the crystal's structure and ground state.", "In a chromate or an alkali metal's vanadate, the gap in r²SCAN can be too wide, as four were by 15 to 23% in our tests."], "values": {"static_permittivity": 7.39, "electronic_permittivity": 2.77, "ionic_permittivity": 4.62, "refractive_index": 1.66, "principal_refractive_indices": [1.648, 1.667, 1.674], "birefringence": 0.026, "reflectance_below_the_gap": 0.062, "electronic_polarisability_Å3_per_formula_unit": 11.9, "static_permittivity_tensor": [[7.57, 0, 0], [0, 7.53, 0], [0, 0, 7.07]], "electronic_permittivity_tensor": [[2.78, 0, 0], [0, 2.72, 0], [0, 0, 2.8]], "born_charges_e": [{"site": "Rb1", "mean": 1.29, "tensor": [[1.34, 0, 0], [0, 1.32, -0.09], [0, 0.02, 1.21]]}, {"site": "Rb2", "mean": 1.25, "tensor": [[1.15, 0, 0], [0, 1.19, -0.02], [0, 0.03, 1.39]]}, {"site": "Li", "mean": 1.04, "tensor": [[1.23, 0, 0], [0, 0.71, 0.2], [0, 0.34, 1.19]]}, {"site": "V", "mean": 2.97, "tensor": [[3.02, 0, 0], [0, 2.79, 0.09], [0, 0.25, 3.09]]}, {"site": "O1", "mean": -1.61, "tensor": [[-0.99, 0, 0], [0, -2.68, -0.28], [0, -0.32, -1.15]]}, {"site": "O2", "mean": -1.6, "tensor": [[-0.94, 0, 0], [0, -1.24, 0.61], [0, 0.51, -2.61]]}, {"site": "O3", "mean": -1.67, "tensor": [[-2.4, -0.44, -0.83], [-0.39, -1.05, -0.19], [-0.84, -0.25, -1.56]]}], "infrared_active_frequencies_cm-1": [60, 74, 75, 84, 87, 90, 94, 98, 101, 110, 114, 120, 125, 169, 179, 201, 317, 341, 342, 359, 367, 367, 375, 383, 409, 411, 505, 531, 538, 810, 819, 821, 823, 851, 858, 889], "permittivity_that_each_adds": [0.12, 0.0, 0.03, 0.12, 0.0, 0.22, 0.94, 0.74, 0.41, 0.1, 0.85, 0.12, 0.03, 0.0, 0.01, 0.02, 0.0, 0.01, 0.01, 0.01, 0.0, 0.0, 0.03, 0.01, 0.11, 0.01, 0.11, 0.03, 0.1, 0.0, 0.13, 0.14, 0.18, 0.0, 0.01, 0.01], "other_optical_frequencies_cm-1": [41, 65, 92, 119, 153, 312, 345, 517, 830], "highest_polar_longitudinal_frequency_cm-1": 907}, "structure": {"cell": {"a": 5.859, "b": 11.684, "c": 7.878}, "sites": [["Rb", "4a", 0, 0.062, 0], ["Rb", "4a", 0, 0.3952, 0.1402], ["Li", "4a", 0, 0.2012, 0.4188], ["V", "4a", 0, 0.3091, 0.7008], ["O", "4a", 0, 0.1638, 0.6674], ["O", "4a", 0, 0.3656, 0.5002], ["O", "8b", 0.2385, 0.3535, 0.8074]], "relaxed_in": "r²SCAN", "starting_structure": "a measured one from the Crystallography Open Database"}, "ground_state": {"method": "r²SCAN", "program": "dft", "energy_above_hull_meV_per_atom": 0, "magnetic_order": "none"}, "notes_on_the_results": {"notes": ["Of the 4.62 that the ions add to the mean permittivity, 0.94 comes from the vibration at 94 cm⁻¹ (kinetic energy 59% Rb, 23% O and 15% V), 0.85 from that at 114 cm⁻¹ (45% Rb, 31% O and 22% V) and 0.74 from that at 98 cm⁻¹ (68% Rb, 20% O and 12% V). The lowest vibration that adds 0.1 or more is at 60 cm⁻¹ (91% Rb), and adds 0.12. The polar vibrations' mean frequency, weighted by what each adds and taken over inverse squares, is 109 cm⁻¹.", "The lowest optical vibration's kinetic energy is 71% Rb and 27% O, and the highest one's 77% O and 21% V."]}, "run_times": {"this_property": ["r²SCAN DFPT Γ-point phonons, permittivity and Born charges with their ground state (16 atoms, 45 k-points, further k-points of its own for the field's response): 37 s on 16 vCPUs (AMD EPYC)."]}}